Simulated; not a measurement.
{"formula": "Rb2Tl2Se3", "space_group": "C2/m", "property": "spin–orbit splittings at the band edges", "method": {"name": "r²SCAN with spin–orbit coupling", "program": "dft", "known_error": "In our tests on 11 semiconductors with no atom heavier than tellurium, r²SCAN's split-off energies were typically 5% under the measured ones (in Carrier and Wei, arXiv:cond-mat/0403409), while its gaps are usually too narrow, and its spin splittings have had only one test against measurement (Sakano et al., arXiv:1205.3005)."}, "notes": ["The bands, and so the gap, were made self-consistent with spin–orbit coupling, with no atom moved.", "The crystal has an inversion, which with time reversal keeps every level twofold, so no band's spins are split.", "Coordinates of k are in the reciprocal axes of the conventional cell."], "caution": "The crystal's structure or ground state is in some doubt; see the notes after the results.", "values": {"r²SCAN_gap_without_the_coupling_eV": 0.48, "r²SCAN_gap_with_the_coupling_eV": 0.47, "valence_top_at": "near k = (0.91, 0.24, 0.04)", "conduction_bottom_at": "near k = (0.17, 0, 0.08)", "valence_spin_splitting_meV": 0, "valence_spin_splitting_coefficient_α_eV_Å": 0, "conduction_spin_splitting_meV": 0, "conduction_spin_splitting_coefficient_α_eV_Å": 0}, "structure": {"cell": {"a": 16.483, "b": 4.578, "c": 7.827, "beta": 115.8}, "sites": [["Rb", "4i", 0.3962, 0, 0.1591], ["Tl", "4i", 0.1698, 0, 0.2998], ["Se", "2a", 0, 0, 0], ["Se", "4i", 0.2161, 0, 0.6935]], "relaxed_in": "r²SCAN+rVV10", "starting_structure": "a calculated one from the Alexandria database"}, "ground_state": {"method": "r²SCAN+rVV10", "program": "dft", "energy_above_hull_meV_per_atom": 74, "magnetic_order": "none"}, "notes_on_the_results": {"notes": ["Without the coupling, neither edge is a threefold level that lies clear of the other bands, so no split-off energy is given.", "The remaining notes are on the crystal's structure and ground state.", "In r²SCAN+rVV10, a gap as narrow as this crystal's is often half the real one, or less."]}, "run_times": {"this_property": ["r²SCAN single point, 2 runs (7 atoms): 10 s (45 k-points) and 20 s (144 k-points) on 4 vCPUs (Intel Xeon).", "r²SCAN single point with band energies (7 atoms, 96 k-points, bands at 142 k-points): 9 s on 16 vCPUs (Intel Xeon).", "r²SCAN single point with band energies, 2 runs (7 atoms, 96 k-points): 22 s (bands at 22 k-points) and 28 s (bands at 65 k-points) on 4 vCPUs (Intel Xeon).", "r²SCAN+SOC single point with band energies (7 atoms, 60 k-points, with a search for the band edges over many further k-points): 9 s on 16 vCPUs (AMD EPYC).", "Together these used 10 vCPU-minutes."]}}